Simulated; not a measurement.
{"title": "an adsorbed NbO taking F from the terrace, and leaving as NbOF, on Nb(110) with 1 F on the cell's terrace", "sort": "a metal adatom's uptake of a ligand, and its desorption", "process": "chemical etching, by neutral molecules or atoms in a vacuum, with no ions, light or solvent", "equation": "*NbO + *F → NbOF(g)", "notation": "A star marks an atom or group that is bound to the metal, and (g) one molecule in the gas. The adatom is written with every ligand that touches it, whether or not that also touches the terrace.", "surface": "Nb(110), with one Nb adatom as *NbO, and 1 further F on the terrace in each cell (0.8 per nm²). A learned potential relaxed 240 arrangements, and DFT 3 of the lowest that have just those ligands on the adatom, a further F near it and a whole terrace. The lowest that kept those ligands and the terrace in DFT began the search for paths. But the energies count from a form that r²SCAN+rVV10 puts about 0.12 eV lower. It came from a later check, which compared the minima that DFT had already met with any new ones that a learned potential proposed and DFT relaxed, with the further F at any distance. Another may be lower still.", "series": [{"series": "A metal's adatom takes a ligand from the terrace and desorbs (the element that it takes: F; the atoms of that element that it already has: 0; its other ligands, which are O atoms: 1; the atoms of that element on the cell's terrace: 1)", "what_changes": "the metal and its face", "here": "Nb on Nb(110)"}, {"series": "A metal's adatom takes a ligand from the terrace and desorbs (the metal and its face: Nb on Nb(110); the atoms of that element that it already has: 0; its other ligands, which are O atoms: 1; the atoms of that element on the cell's terrace: 1)", "what_changes": "the element that it takes", "here": "F"}, {"series": "A metal's adatom takes a ligand from the terrace and desorbs (the metal and its face: Nb on Nb(110); the element that it takes: F; its other ligands, which are O atoms: 1; the atoms of that element on the cell's terrace: 1)", "what_changes": "the atoms of that element that it already has", "here": 0}, {"series": "A metal's adatom takes a ligand from the terrace and desorbs (the metal and its face: Nb on Nb(110); the element that it takes: F; the atoms of that element that it already has: 0; the atoms of that element on the cell's terrace: 1)", "what_changes": "its other ligands, which are O atoms", "here": 1}, {"series": "A metal's adatom takes a ligand from the terrace and desorbs (the metal and its face: Nb on Nb(110); the element that it takes: F; the atoms of that element that it already has: 0; its other ligands, which are O atoms: 1)", "what_changes": "the atoms of that element on the cell's terrace", "here": 1}], "method": {"slab": "The slab was cut from the bulk crystal, with 4 atomic layers. The lowest 2 are held at the bulk's places. For this record DFT relaxed all but the 32 held atoms of the slab's 67 (Nb₆₅OF), in a periodic cell of 11.41 by 11.41 Å at 109° (1.23 nm²) that is 22.5 Å high.", "dft": "Plane-wave PAW DFT, with a cutoff of 570 eV (around which the plane waves fade out), a 3×3 mesh of k-points centred on Γ, Gaussian smearing of 0.2 eV and a dipole correction. Each gas is one molecule in a box, at the same cutoff. Structures were converged on r²SCAN+rVV10's own forces, to 0.03 eV/Å unless a doubt says otherwise, by our optimiser, in which a learned potential only chooses the next point. Each energy is then a single point with a search for lower electronic states, magnetic ones included. The values in rev-vdW-DF2 and RPBE are such single points on r²SCAN+rVV10's structures, and not those methods' own minima or saddles. RPBE has no dispersion term, so can put a state that dispersion binds, as it does a large adsorbed molecule, far too high.", "search": "Paths were searched with the potential PET-MAD (PET-MAD-S 1.6, learned from r²SCAN without spin), with D3(BJ) added. From 2 choices of reacting atoms it relaxed 95 poses with the bonds half made, tried to climb from 2 of them to saddles, and drove the bonds from 10 other starts, and found 10 paths, repeats included. The choices were of these sorts: with F pulled along the terrace; with F pulled off the terrace. 2 of the lowest paths were then tried in DFT. Each saddle has a negative curvature in DFT, and was followed down on both sides. A lower path, or another reaction altogether, may exist. Beside those counts, a second search from 22 new starts, with another learned potential, offered DFT two further paths. A further search with the first potential set a terrace's F down all around the group, and pulled it in from 8 places where it came to rest. DFT's choice at that stage came from this last search, and the count of DFT's tries is of its paths alone. The path from those searches leaves out a move of over 1 Å on the terrace. So a learned potential tried 245 hops, turns and uptakes, in search of a whole route, with any minima that the terrace's symmetry or an exchange of like atoms relates taken as one. DFT sized 1 route, by a few steps of relaxation at new minima, and across the proposed modes of new saddles. The record gives the best that DFT then followed, with each saddle converged and followed down on both sides. Not every saddle's vibrations were calculated, and at those without, only a few directions were tested for a second negative curvature.", "zero_point_terms": "They are harmonic, from the vibrations of 8 atoms at and around the reacting bonds, with all the others held.", "warnings": "The optimiser's points go through the program's interface for dynamics, which can warn of a trajectory's energy whenever the search jumps to an unrelated structure. A real change of electronic state at a given structure shows against its single point, and is then listed as a doubt."}, "known_errors": ["This sort of step hasn't been checked against measurements. In a related check of 14 measured bonds of H, O, Cl and I atoms to metals, r²SCAN+rVV10 overbound by a mean 12% (28% in the four with a halogen), where RPBE erred by 5%.", "In 25 such steps whose site and path were searched again, from other seeds and harder, the barrier moved by a mean 0.09 eV (16%). It fell by 0.1 to 0.2 eV in four, and rose by 0.1 to 0.5 eV in six. ", "Energies are electronic ones, extrapolated to no smearing, with no zero-point, thermal or entropy terms and no spin–orbit coupling. They hold for this slab and coverage, and the slab's size wasn't varied for this case.", "The adatom stands for one that a step edge, an ion or earlier etching has supplied, and the cost of making it isn't included. Real metals often etch through a thicker reacted layer, or as dimers and trimers, which weren't calculated."], "doubts": ["The leaving molecule has an open shell, for which semilocal DFT without spin–orbit coupling is less sure. That bears only on the energies to the gas."], "reacting_bonds": {"mechanism_searched": "The adatom binds one more F, which may also stay bound to the terrace. The path ends at the adsorbed NbOF, if that has a minimum, and the desorption is then given only as an energy.", "bonds_to_form": ["Nb65–F67"], "bonds_free_to_break_or_stay": ["Nb56–F67", "Nb57–F67", "Nb60–F67"]}, "outcome": "4 saddles were found on the path. The step's largest rise is from the surface before the step to the products apart. At the path's end the new ligand is on 1 terrace atom.", "values": [{"quantity": "barrier", "definition": "The energy of saddle 4 less that of the surface before the step. It's the path's largest rise from a minimum to a later saddle.", "eV": {"r²SCAN+rVV10": 0.46, "rev-vdW-DF2": 0.36, "RPBE": 0.31}, "agreement": "The slab's 2 methods with dispersion span 0.10 eV, or 22% of r²SCAN+rVV10's value.", "zero_point_term_to_add_eV": {"r²SCAN+rVV10": -0.02}}, {"quantity": "reverse barrier", "definition": "The energy of saddle 4 less that of the path's end. It's the largest such rise on the way back from the path's end, from a minimum that has the new bond, and before any clearly lower one that lacks it.", "eV": {"r²SCAN+rVV10": 0.41, "rev-vdW-DF2": 0.44, "RPBE": 0.47}, "agreement": "The slab's 2 methods with dispersion span 0.03 eV, or 7% of r²SCAN+rVV10's value.", "zero_point_term_to_add_eV": {"r²SCAN+rVV10": -0.01}}, {"quantity": "largest rise", "definition": "Each method's own largest rise from one state to a later one, between the reactants and the products, among the states that it calculated. In r²SCAN+rVV10 it's from the surface before the step to the products apart.", "eV": {"r²SCAN+rVV10": 5.57, "rev-vdW-DF2": 5.25, "RPBE": 4.0}, "agreement": "The slab's 2 methods with dispersion span 0.32 eV, or 6% of r²SCAN+rVV10's value.", "zero_point_term_to_add_eV": {"r²SCAN+rVV10": -0.06}}, {"quantity": "reaction energy", "definition": "The energy of the products apart less that of the surface before the step. It's negative where the step releases energy. The surface after was relaxed from an earlier path's end, and may not be in its lowest form.", "eV": {"r²SCAN+rVV10": 5.57, "rev-vdW-DF2": 5.18, "RPBE": 3.85}, "agreement": "The slab's 2 methods with dispersion agree on the sign, and span 0.39 eV, or 7% of r²SCAN+rVV10's value. RPBE, without dispersion, has the same sign as r²SCAN+rVV10.", "zero_point_term_to_add_eV": {"r²SCAN+rVV10": -0.06}}, {"quantity": "reaction energy before anything leaves", "definition": "The energy of the path's end less that of the surface before the step. The path's end may not be the adsorbed product's lowest form.", "eV": {"r²SCAN+rVV10": 0.05, "rev-vdW-DF2": -0.07, "RPBE": -0.15}, "agreement": "The slab's 2 methods with dispersion disagree on the sign, and span 0.12 eV. RPBE, without dispersion, has the opposite sign to r²SCAN+rVV10.", "zero_point_term_to_add_eV": {"r²SCAN+rVV10": -0.01}}, {"quantity": "desorption energy of what leaves", "definition": "The energy of the products apart less that of the path's end. It includes the surface's relaxation afterwards, and no barrier to it was searched for. The path's end may not be the adsorbed product's lowest form.", "eV": {"r²SCAN+rVV10": 5.52, "rev-vdW-DF2": 5.25, "RPBE": 4.0}, "agreement": "The slab's 2 methods with dispersion agree on the sign, and span 0.27 eV, or 5% of r²SCAN+rVV10's value. RPBE, without dispersion, has the same sign as r²SCAN+rVV10.", "zero_point_term_to_add_eV": {"r²SCAN+rVV10": -0.05}}, {"quantity": "reaction energy to the lowest adsorbed product found", "definition": "The energy of the lowest adsorbed product of a separate search, to which no path is given, less that of the surface before the step. In it the adatom is on 4 terrace atoms, and has F at 2.03 Å (on 1 terrace atom) and O at 2.08 Å (on 3 terrace atoms).", "eV": {"r²SCAN+rVV10": -0.02, "rev-vdW-DF2": -0.15, "RPBE": -0.22}, "agreement": "The slab's 2 methods with dispersion agree on the sign, and span 0.13 eV."}, {"quantity": "desorption energy from the lowest adsorbed product found", "definition": "The energy of the products apart less that of this adsorbed product. No barrier to it was searched for.", "eV": {"r²SCAN+rVV10": 5.59, "rev-vdW-DF2": 5.32, "RPBE": 4.07}, "agreement": "The slab's 2 methods with dispersion agree on the sign, and span 0.27 eV, or 5% of r²SCAN+rVV10's value. RPBE, without dispersion, has the same sign as r²SCAN+rVV10."}], "rate_constants": {"about": "log₁₀ of rates in s⁻¹ over one saddle at one site, by harmonic transition-state theory. Each takes its method's energies, and r²SCAN+rVV10's quantum vibrations of the atoms that the zero-point terms cover, with those under 50 cm⁻¹ raised to that. The spread is that of the methods with dispersion. It isn't the whole error, since tunnelling, other paths, anharmonic motion and the other atoms' entropy are left out. None is given where a barrier is too low for the theory, or from a molecule that the method binds by under 3kT. They haven't been checked against measurements, and aren't rates of growth or etching.", "tables": [{"of": "From the surface before the step over saddle 4. The products lie above this saddle, so the whole step can be far slower.", "rates": [{"celsius": 25, "log10_per_second": {"r²SCAN+rVV10": 5.3, "rev-vdW-DF2": 6.9, "RPBE": 7.7}, "spread_in_decades": 1.6}, {"celsius": 250, "log10_per_second": {"r²SCAN+rVV10": 8.6, "rev-vdW-DF2": 9.5, "RPBE": 10.0}, "spread_in_decades": 0.9}, {"celsius": 600, "log10_per_second": {"r²SCAN+rVV10": 10.4, "rev-vdW-DF2": 10.9, "RPBE": 11.2}, "spread_in_decades": 0.5}]}, {"of": "Backwards from the path's end over saddle 4.", "rates": [{"celsius": 25, "log10_per_second": {"r²SCAN+rVV10": 5.8, "rev-vdW-DF2": 5.4, "RPBE": 4.9}, "spread_in_decades": 0.4}, {"celsius": 250, "log10_per_second": {"r²SCAN+rVV10": 8.8, "rev-vdW-DF2": 8.6, "RPBE": 8.2}, "spread_in_decades": 0.2}, {"celsius": 600, "log10_per_second": {"r²SCAN+rVV10": 10.4, "rev-vdW-DF2": 10.2, "RPBE": 10.0}, "spread_in_decades": 0.2}]}]}, "states": {"about": "All of these are r²SCAN+rVV10's, unless a key names another method. An atom's number is its place in the cell, and a bonded neighbour is any atom within about 1.3 times the sum of the covalent radii, which at a saddle can be a mere contact. Energies count from the surface before the step, with any arriving gas far away. An imaginary wavenumber is from DFT's curvature along a direction that the optimiser's model gave, so its size is a lower limit. Atoms' moments are Hirshfeld's. Where a molecule has no bound empty level, its LUMO is a state of its box. A d band's centre is taken from 10 eV below the Fermi level to 5 eV above. The dipole is the whole cell's, and is positive where its positive end is on top.", "in_order": [{"state": "the surface before the step", "is": "a minimum", "energy_eV": 0.0, "lengths_Å": {"Nb65–F67": 4.47, "Nb56–F67": 2.26, "Nb57–F67": 3.78, "Nb60–F67": 4.49}, "bonded_neighbours_Å": {"Nb56": "F67 2.26, 10 Nb at 2.74 to 3.34", "Nb57": "10 Nb at 2.60 to 3.37", "Nb60": "10 Nb at 2.74 to 3.30", "Nb65": "O66 2.01, Nb61 2.45, Nb49 2.58, Nb64 3.03, Nb50 3.45", "F67": "Nb53 2.19, Nb52 2.23, Nb56 2.26"}, "bader_charges_e": {"Nb56": 0.13, "Nb57": -0.13, "Nb60": -0.1, "Nb65": 0.42, "F67": -0.79}, "work_function_eV": 4.14, "d_band_centres_from_the_fermi_level_eV": {"Nb56": 0.77, "Nb57": 0.7, "Nb60": 0.74, "Nb65": 0.44}, "dipole_e_Å": 0.39}, {"state": "the path's start", "is": "a minimum", "energy_eV": 0.0, "lengths_Å": {"Nb65–F67": 4.47, "Nb56–F67": 2.26, "Nb57–F67": 3.78, "Nb60–F67": 4.49}}, {"state": "saddle 1", "is": "a saddle", "energy_eV": 0.04, "lengths_Å": {"Nb65–F67": 4.68, "Nb56–F67": 2.25, "Nb57–F67": 3.82, "Nb60–F67": 4.51}, "angles_deg": {"Nb56–F67–Nb65": 143, "Nb57–F67–Nb65": 135, "Nb60–F67–Nb65": 169}, "imaginary_wavenumber_per_cm": 33, "bonded_neighbours_Å": {"Nb56": "F67 2.25, 10 Nb at 2.76 to 3.34", "Nb57": "10 Nb at 2.68 to 3.35", "Nb60": "10 Nb at 2.77 to 3.35", "Nb65": "O66 2.00, Nb61 2.42, Nb64 2.78, Nb49 2.82", "F67": "Nb53 2.19, Nb52 2.24, Nb56 2.25"}, "bader_charges_e": {"Nb56": 0.13, "Nb57": -0.12, "Nb60": -0.05, "Nb65": 0.42, "F67": -0.79}, "moments_muB": {"cell": 0.27, "Nb56": 0.0, "Nb57": -0.02, "Nb60": 0.0, "Nb65": 0.38, "F67": 0.0}, "work_function_eV": 4.12, "dipole_e_Å": 0.4}, {"state": "intermediate 1", "is": "a minimum", "energy_eV": 0.02, "lengths_Å": {"Nb65–F67": 4.79, "Nb56–F67": 2.25, "Nb57–F67": 3.86, "Nb60–F67": 4.53}, "other_bonds_since_the_reactants": "Nb60–Nb65 formed, and Nb50–Nb65 parted"}, {"state": "saddle 2", "is": "a saddle", "energy_eV": 0.34, "lengths_Å": {"Nb65–F67": 5.67, "Nb56–F67": 2.13, "Nb57–F67": 3.06, "Nb60–F67": 3.86}, "angles_deg": {"Nb56–F67–Nb65": 105, "Nb57–F67–Nb65": 139, "Nb60–F67–Nb65": 152}, "imaginary_wavenumber_per_cm": 90, "bonded_neighbours_Å": {"Nb56": "F67 2.13, 10 Nb at 2.81 to 3.37", "Nb57": "10 Nb at 2.76 to 3.37", "Nb60": "11 Nb at 2.77 to 3.47", "Nb65": "O66 2.02, Nb61 2.46, Nb64 2.58, Nb49 3.03, Nb60 3.47", "F67": "Nb53 2.13, Nb56 2.13"}, "bader_charges_e": {"Nb56": 0.23, "Nb57": -0.06, "Nb60": -0.03, "Nb65": 0.41, "F67": -0.78}, "work_function_eV": 4.17, "dipole_e_Å": 0.37, "other_bonds_since_the_reactants": "Nb50–Nb65 and Nb52–F67 parted"}, {"state": "intermediate 2", "is": "a minimum", "energy_eV": 0.14, "lengths_Å": {"Nb65–F67": 4.98, "Nb56–F67": 2.21, "Nb57–F67": 2.23, "Nb60–F67": 3.29}, "other_bonds_since_the_reactants": "Nb60–Nb65 formed, and Nb50–Nb65 and Nb52–F67 parted"}, {"state": "saddle 3", "is": "a saddle", "energy_eV": 0.2, "lengths_Å": {"Nb65–F67": 4.51, "Nb56–F67": 2.17, "Nb57–F67": 2.18, "Nb60–F67": 2.76}, "angles_deg": {"Nb56–F67–Nb65": 121, "Nb57–F67–Nb65": 68, "Nb60–F67–Nb65": 50}, "imaginary_wavenumber_per_cm": 110, "bonded_neighbours_Å": {"Nb56": "F67 2.17, 10 Nb at 2.79 to 3.36", "Nb57": "F67 2.18, 10 Nb at 2.80 to 3.36", "Nb60": "11 Nb at 2.75 to 3.46", "Nb65": "O66 2.00, Nb61 2.46, Nb64 2.59, Nb49 3.02, Nb60 3.46", "F67": "Nb56 2.17, Nb57 2.18"}, "bader_charges_e": {"Nb56": 0.15, "Nb57": 0.17, "Nb60": 0.07, "Nb65": 0.42, "F67": -0.8}, "work_function_eV": 4.13, "dipole_e_Å": 0.4, "other_bonds_since_the_reactants": "Nb50–Nb65, Nb52–F67 and Nb53–F67 parted"}, {"state": "intermediate 3", "is": "a minimum", "energy_eV": 0.14, "lengths_Å": {"Nb65–F67": 4.11, "Nb56–F67": 2.21, "Nb57–F67": 2.22, "Nb60–F67": 2.3}, "other_bonds_since_the_reactants": "Nb60–Nb65 formed, and Nb50–Nb65, Nb52–F67 and Nb53–F67 parted"}, {"state": "saddle 4", "is": "a saddle", "energy_eV": 0.46, "lengths_Å": {"Nb65–F67": 3.04, "Nb56–F67": 3.19, "Nb57–F67": 2.16, "Nb60–F67": 2.17}, "angles_deg": {"Nb56–F67–Nb65": 143, "Nb57–F67–Nb65": 104, "Nb60–F67–Nb65": 79}, "imaginary_wavenumber_per_cm": 112, "bonded_neighbours_Å": {"Nb56": "10 Nb at 2.75 to 3.36", "Nb57": "F67 2.16, 10 Nb at 2.78 to 3.40", "Nb60": "F67 2.17, 11 Nb at 2.77 to 3.40", "Nb65": "O66 2.01, Nb61 2.48, Nb64 2.54, Nb49 3.06, Nb60 3.40", "F67": "Nb57 2.16, Nb60 2.17"}, "bader_charges_e": {"Nb56": -0.09, "Nb57": 0.21, "Nb60": 0.28, "Nb65": 0.53, "F67": -0.81}, "work_function_eV": 4.16, "dipole_e_Å": 0.38, "other_bonds_since_the_reactants": "Nb50–Nb65, Nb52–F67 and Nb53–F67 parted"}, {"state": "the path's end", "is": "a minimum", "energy_eV": 0.05, "lengths_Å": {"Nb65–F67": 2.04, "Nb56–F67": 4.09, "Nb57–F67": 3.49, "Nb60–F67": 2.21}, "bonded_neighbours_Å": {"Nb56": "10 Nb at 2.78 to 3.31", "Nb57": "10 Nb at 2.77 to 3.35", "Nb60": "F67 2.21, 11 Nb at 2.83 to 3.42", "Nb65": "F67 2.04, O66 2.05, Nb64 2.53, Nb61 2.57, Nb60 3.10, Nb49 3.20", "F67": "Nb65 2.04, Nb60 2.21"}, "bader_charges_e": {"Nb56": -0.11, "Nb57": -0.07, "Nb60": 0.31, "Nb65": 0.83, "F67": -0.77}, "work_function_eV": 4.3, "dipole_e_Å": 0.28, "other_bonds_since_the_reactants": "Nb60–Nb65 formed, and Nb49–Nb65, Nb50–Nb65, Nb52–F67 and Nb53–F67 parted"}, {"state": "the surface after the step", "is": "a minimum", "bonded_neighbours_Å": {"Nb56": "10 Nb at 2.78 to 3.29", "Nb57": "10 Nb at 2.77 to 3.29", "Nb60": "10 Nb at 2.77 to 3.29"}, "bader_charges_e": {"Nb56": -0.11, "Nb57": -0.11, "Nb60": -0.11}, "work_function_eV": 4.67, "dipole_e_Å": 0.04}, {"state": "the leaving gas", "is": "a molecule of NbOF", "lengths_Å": {"Nb65–F67": 1.89}, "bonded_neighbours_Å": {"Nb65": "O66 1.69, F67 1.89", "F67": "Nb65 1.89"}, "bader_charges_e": {"Nb65": 1.6, "F67": -0.69}, "moments_muB": {"molecule": 2.0, "Nb65": 2.0}, "homo_lumo_gap_eV": {"r²SCAN+rVV10": 1.49}}]}, "structures": {"about": "Positions in Å of the reacting groups and the atoms that hold them, with the vacuum along +z. The minima and saddles are r²SCAN+rVV10's. The slab is periodic in its plane, so two bonded atoms may be printed a cell apart.", "the path's start": "Nb49 3.78 5.45 12.87; Nb50 2.76 8.00 12.98; Nb52 4.82 2.66 13.03; Nb53 6.75 5.35 13.00; Nb56 -3.65 2.58 12.96; Nb57 -2.06 5.44 12.92; Nb60 -0.92 2.68 12.98; Nb61 0.80 5.40 12.82; Nb64 1.94 2.78 12.98; Nb65 2.14 5.16 14.84; O66 3.43 3.73 14.25; F67 -5.08 3.66 14.33", "saddle 1": "Nb49 3.72 5.41 12.91; Nb50 2.78 8.04 12.98; Nb52 4.80 2.64 13.02; Nb53 6.70 5.34 12.98; Nb56 -3.65 2.58 12.96; Nb57 -2.03 5.43 12.91; Nb60 -0.88 2.72 12.99; Nb61 0.83 5.47 12.78; Nb64 1.92 2.72 12.93; Nb65 1.80 4.72 14.86; O66 3.41 3.69 14.24; F67 -5.09 3.64 14.32", "saddle 2": "Nb49 3.74 5.34 12.97; Nb50 2.81 8.09 12.97; Nb52 4.76 2.56 12.96; Nb53 6.67 5.44 12.95; Nb56 -3.73 2.61 13.00; Nb57 -1.89 5.44 12.91; Nb60 -0.86 2.73 12.98; Nb61 0.93 5.51 12.82; Nb64 1.91 2.65 12.88; Nb65 1.61 4.29 14.85; O66 3.42 3.64 14.24; F67 -4.14 4.09 14.48", "saddle 3": "Nb49 3.74 5.33 12.97; Nb50 2.83 8.07 12.97; Nb52 4.82 2.61 12.98; Nb53 6.63 5.39 12.89; Nb56 -3.75 2.63 12.97; Nb57 -1.95 5.46 12.97; Nb60 -0.83 2.74 13.00; Nb61 0.91 5.49 12.82; Nb64 1.91 2.64 12.89; Nb65 1.62 4.31 14.86; O66 3.40 3.63 14.25; F67 -2.85 4.04 14.35", "saddle 4": "Nb49 3.75 5.34 12.97; Nb50 2.84 8.07 12.98; Nb52 4.82 2.61 13.00; Nb53 6.67 5.39 12.88; Nb56 -3.80 2.64 12.91; Nb57 -1.97 5.45 13.02; Nb60 -0.86 2.71 12.99; Nb61 0.97 5.52 12.77; Nb64 1.90 2.65 12.88; Nb65 1.55 4.26 14.81; O66 3.39 3.67 14.25; F67 -1.47 4.05 14.59", "the path's end": "Nb49 3.73 5.32 13.01; Nb50 2.86 8.05 12.97; Nb52 4.82 2.61 13.01; Nb53 6.67 5.35 12.89; Nb56 -3.75 2.65 12.92; Nb57 -1.98 5.46 12.92; Nb60 -0.85 2.77 13.15; Nb61 0.93 5.51 12.77; Nb64 1.95 2.63 12.82; Nb65 1.41 4.07 14.83; O66 3.34 3.64 14.26; F67 -0.45 3.35 15.25"}, "run_times": ["search for an adatom's site with the learned potential PET-MAD and D3(BJ), 2 runs (67 atoms): 420 to 516 s each on 16 vCPUs (AMD EPYC).", "r²SCAN+rVV10 relaxation, with the learned potential PET-MAD choosing the steps, 8 runs (64 to 67 atoms): 292 to 720 s each on 16 vCPUs (AMD EPYC, AMD EPYC 9755, Intel Xeon).", "r²SCAN+rVV10 single point, with a search for lower electronic states, 8 runs (64 to 67 atoms): 846 to 2,301 s each on 16 vCPUs (AMD EPYC, AMD EPYC 9755, Intel Xeon).", "r²SCAN+rVV10 relaxations of a molecule in the DFT code, from several shapes and spins (3 atoms): 959 s on 8 vCPUs (AMD EPYC).", "search for the step's paths with the learned potential PET-MAD and D3(BJ) (67 atoms): 1,083 s on 16 vCPUs (AMD EPYC).", "starts for a second search with the learned potential PET-MAD and D3(BJ) (67 atoms): 218 s on 8 vCPUs (AMD EPYC).", "searches for saddles and their ends with a learned potential, and not DFT, 6 runs (67 atoms): 18 to 49 s each on one shared H100.", "single points on a second search's paths with the learned potential PET-MAD and D3(BJ) (67 atoms): 83 s on 4 vCPUs (AMD EPYC).", "r²SCAN+rVV10 relaxation, with the learned potential PET-MAD choosing the steps, 3 runs (67 atoms): 539 to 1,358 s each on 32 vCPUs (AMD EPYC, AMD EPYC 9755).", "r²SCAN+rVV10 single point, with a search for lower electronic states, 18 runs (67 atoms): 371 to 912 s each on 32 vCPUs (AMD EPYC, AMD EPYC 9755, Intel Xeon, Intel Xeon 6975P-C, Intel Xeon Platinum 8488C).", "r²SCAN+rVV10 search for saddles and their ends in the DFT code, with the learned potential PET-MAD choosing the steps, 3 runs (67 atoms): 3,768 to 8,561 s each on 32 vCPUs (AMD EPYC).", "r²SCAN+rVV10 relaxation of a molecule in the DFT code, with the learned potential PET-MAD choosing the steps, 2 runs (3 atoms): 108 to 116 s each on 8 vCPUs (AMD EPYC, Intel Xeon).", "r²SCAN+rVV10 single point of a molecule in the DFT code, with a search for lower electronic states, 2 runs (3 atoms): 67 to 99 s each on 8 vCPUs (AMD EPYC, Intel Xeon).", "rev-vdW-DF2 single point of a molecule in the DFT code, with a search for lower electronic states (3 atoms): 42 s on 8 vCPUs (AMD EPYC).", "RPBE single point of a molecule in the DFT code, with a search for lower electronic states (3 atoms): 37 s on 8 vCPUs (AMD EPYC).", "rev-vdW-DF2 single point, with a search for lower electronic states, 2 runs (67 atoms): 579 to 685 s each on 16 vCPUs (AMD EPYC 9755).", "RPBE single point, with a search for lower electronic states, 2 runs (67 atoms): 543 to 615 s each on 16 vCPUs (AMD EPYC 9755, Intel Xeon 6975P-C).", "rev-vdW-DF2 single points on 4 structures in the DFT code, with a search for lower electronic states (67 atoms): 633 s on 32 vCPUs (AMD EPYC).", "RPBE single points on 4 structures in the DFT code, with a search for lower electronic states (67 atoms): 989 s on 32 vCPUs (AMD EPYC).", "r²SCAN+rVV10 force constants by finite differences in the DFT code, 8 runs (64 to 67 atoms): 911 to 5,536 s each on 16 vCPUs (AMD EPYC, AMD EPYC 9755, Intel Xeon, Intel Xeon 6975P-C).", "r²SCAN+rVV10 force constants by finite differences in the DFT code (3 atoms): 157 s on 8 vCPUs (AMD EPYC).", "r²SCAN+rVV10 force constants by finite differences in the DFT code, 2 runs (67 atoms): 3,652 to 4,070 s each on 32 vCPUs (Intel Xeon).", "search for paths from an adatom's other sides with the learned potential PET-MAD and D3(BJ) (67 atoms): 733 s on 16 vCPUs (AMD EPYC).", "rev-vdW-DF2 single points on 3 structures in the DFT code, with a search for lower electronic states (67 atoms): 726 s on 32 vCPUs (AMD EPYC).", "RPBE single points on 3 structures in the DFT code, with a search for lower electronic states (67 atoms): 676 s on 32 vCPUs (Intel Xeon).", "relaxations with a learned potential, and not DFT (67 atoms): 1 s on one shared H100.", "r²SCAN+rVV10 rough relaxation of a proposed saddle across its mode in the DFT code, with the learned potential PET-MAD choosing the steps, 4 runs (67 atoms): 645 to 1,457 s each on 32 vCPUs (AMD EPYC 9755, Intel Xeon).", "r²SCAN+rVV10 rough relaxation of a proposed minimum in the DFT code, with the learned potential PET-MAD choosing the steps, 3 runs (67 atoms): 865 to 1,249 s each on 32 vCPUs (AMD EPYC 9755, Intel Xeon).", "rev-vdW-DF2 single points on 5 structures in the DFT code, with a search for lower electronic states (67 atoms): 1,641 s on 32 vCPUs (AMD EPYC 9755).", "RPBE single points on 5 structures in the DFT code, with a search for lower electronic states (67 atoms): 1,392 s on 32 vCPUs (AMD EPYC 9755)."]}